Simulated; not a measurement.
{"fragment": "W((CH3)3CN)2(N(CH3)2)2", "formula": "WC12H30N4", "face": "W(110)", "about": "Part of a network of reactions for the thermal atomic layer deposition of W on itself. The slab was cut from the crystal at rev-vdW-DF2's lattice (a = 3.172 Å), and is 6.7 Å thick, with its lowest 50% of atoms held. In rev-vdW-DF2's tests of this slab with Cl, CO and an adatom, a finer k-mesh than the energies' moved an energy of adsorption by up to 0.04 eV (2.1%), a wider cell (where the site was the same) by 0.010 eV (0.5%), and more held layers by 0.02 eV (0.8%), where the percentages are of those energies' mean size.", "method": "Plane-wave PAW DFT. rev-vdW-DF2 made the structures and vibrations, from starts that learned potentials proposed, and r²SCAN+rVV10, optB88-vdW and RPBE are single points on those structures. optB88-vdW is close kin to rev-vdW-DF2, so their agreement shows little, and RPBE has no dispersion, so it binds large fragments too weakly. A star marks what is adsorbed. Each fragment is alone in its cell on a clean face, where a film that grows is crowded and rough. Energies are electronic, with no zero-point energy unless they say so. The slab is W100, with its lowest 50 atoms held, in a cell of 1.78 nm² by 25 Å, with a dipole correction. Its k-mesh is 2×2 shifted for structures and 3×3 shifted for energies, which are extrapolated from a Gaussian smearing of 0.2 eV. Each energy had a search for lower electronic states. rev-vdW-DF2's also tested for a magnet, and the other methods have spin only where it found one. Free molecules and solids were relaxed in rev-vdW-DF2 too, in cells and meshes of their own, and each method has one cutoff for them and the slab. Atoms count as bonded within 1.22 times the sum of their covalent radii plus 0.1 Å, and hollows of different stacking aren't told apart. Wavenumbers are with the slab held still, so by the reduced mass the stretch of a bond to one of its atoms is too low, by up to about half where that atom is much the lighter.", "search": "The learned potential PET-MAD relaxed 112 starts, which were made by bringing the free molecule down onto the face, and as that could put its centre on the slab, 72 more that were docked. It then tried 96 changes to the lowest. Another learned potential relaxed 144 more starts. DFT relaxed 2 of the proposed structures.", "known_errors": ["Against 9 binding energies of H, O and small molecules on Ru, Rh and Ir, derived from measurements, the mean absolute error was 0.33 eV (29% of the mean size) in rev-vdW-DF2, 0.49 (43%) in r²SCAN+rVV10, 0.33 (29%) in optB88-vdW and 0.29 (25%) in RPBE. In rev-vdW-DF2, all of them were too strong. RPBE's error is mostly that of NH₃ and two alkanes, which it binds too weakly or not at all. In rev-vdW-DF2, 7 differences between them of over 0.2 eV (0.61 on average) were 25% off, and 100% had the right sign. So rev-vdW-DF2 missed our pass mark (0.2 eV and 25%, with differences under 50% off and 85% right in sign). Trends between faces are barely tested. No measured case had a halogen, a precursor or a large ligand, or was on Mo or a compound.", "In all 26 whole reactions that were checked against tabulated enthalpies (of metal halides, carbonyls and RuO₄), all four methods put the way from the gaseous precursor to the film too far uphill, by a mean 1.6 to 1.9 eV a molecule (47% to 57% of the mean size). Their spread doesn't show this error, and how it's shared among the steps is unknown.", "A random 75 early fragments were searched again, about three times as hard and from another seed. In rev-vdW-DF2 that found a state over 0.1 eV lower (3% of a mean formation energy) in 6 of them, by at most 0.8 eV. The larger ones among them had had about 50 to 65 starts on PET-MAD, where later ones have 112."], "adsorption_energy_eV": {"reaction": "W((CH3)3CN)2(N(CH3)2)2(g) → W((CH3)3CN)2(N(CH3)2)2*", "rev-vdW-DF2": -4.58, "r²SCAN+rVV10": -5.2, "optB88-vdW": -4.61, "RPBE": -0.61, "range": "4.59 eV, 122% of their mean size (0.62 eV without RPBE)", "signs": "agree"}, "formation_energy_eV": {"reaction": "W(solid) + 12 CH4(g) + 4 NH3(g) → W((CH3)3CN)2(N(CH3)2)2* + 15 H2(g)", "rev-vdW-DF2": 5.52, "r²SCAN+rVV10": 6.41, "optB88-vdW": 5.07, "RPBE": 11.99, "range": "6.92 eV, 95% of their mean size (1.34 eV without RPBE)", "signs": "agree"}, "desorption": {"about": "Whole, by detailed balance with an ideal gas, assuming that every collision sticks with no barrier, on 15 sites a nm². It may react sooner. The adsorbate's atoms vibrate harmonically on a rigid slab, with imaginary modes and those under 50 cm⁻¹ raised to that, which understates the entropy of what is loosely bound.", "°C": [200, 300, 400], "rev-vdW-DF2_zero_point_change_on_adsorbing_eV": -0.04, "free_energy_of_adsorption_at_10_Pa_eV": {"rev-vdW-DF2": [-2.72, -2.32, -1.92], "r²SCAN+rVV10": [-3.34, -2.94, -2.54], "optB88-vdW": [-2.76, -2.36, -1.96]}, "log10_rate_constant_per_s": {"rev-vdW-DF2": [-25.4, -16.9, -10.9], "r²SCAN+rVV10": [-32.0, -22.3, -15.5], "optB88-vdW": [-25.8, -17.2, -11.1], "range": [6.6, 5.4, 4.6]}, "unbound_at_this_structure_or_too_weakly_bound_for_a_rate_in": ["RPBE"]}, "in_rev-vdW-DF2": {"bonded": "W to 4 W; N to 1 W (×3)", "bonds_to_the_slab_Å": {"W1–W(s)": [2.67, 2.84, 2.85, 3.2], "N15–W(s)": [1.98], "N29–W(s)": [2.0], "N34–W(s)": [2.17]}, "own_bonds_Å": {"C2–C6": 1.53, "C6–C7": 1.53, "C6–C11": 1.54, "W1–N15": 1.99, "C6–N15": 1.49, "C16–C20": 1.54, "C20–C21": 1.54, "C20–C25": 1.53, "W1–N29": 2.02, "C20–N29": 1.49, "W1–N34": 2.47, "C30–N34": 1.47, "N34–C35": 1.47, "W1–N43": 2.0, "C39–N43": 1.46, "N43–C44": 1.45}, "bader_charge_e": -1.26, "bader_charges_e": {"W1": 1.46, "C2": 0.01, "C6": 0.35, "C7": 0.01, "C11": 0.01, "N15": -1.17, "C16": 0.02, "C20": 0.35, "C21": -0.01, "C25": 0.02, "N29": -1.17, "C30": 0.3, "N34": -1.1, "C35": 0.31, "C39": 0.33, "N43": -1.1, "C44": 0.34}, "work_function_eV": {"clean": 5.04, "with_it": 3.71}, "d_band_centre_of_the_bonded_atoms_when_clean_eV": 0.01, "largest_move_of_a_slab_atom_Å": 0.3, "wavenumbers_cm-1": "55 61 64 81 93 97 103 112 127 140 143 147 157 161 187 192 205 220 225 234 240 247 256 264 269 273 286 288 301 303 320 329 335 353 366 376 383 392 401 404 408 483 494 514 515 523 528 564 620 771 780 865 874 884 891 893 895 909 927 934 943 968 974 993 1000 1007 1026 1046 1056 1093 1095 1106 1123 1127 1131 1166 1173 1176 1182 1202 1224 1292 1304 1309 1324 1337 1348 1355 1365 1370 1374 1378 1387 1392 1402 1403 1406 1407 1410 1419 1420 1425 1428 1429 1436 1440 1443 1447 1449 1455 1462 2700 2717 2724 2765 2790 2805 2853 2867 2874 2891 2897 2905 2937 2950 2951 2957 2960 2968 2969 2974 2985 3010 3024 3025 3052 3053 3055 3060 3067 3110", "poses_and_their_eV_above_it_on_the_structures_mesh": [["W to 4 W; N to 1 W (×3)", 0.0], ["W to 4 W; N to 1 W (×4)", 0.19]], "structure_Å": "W1 0.00 0.00 2.29; C2 -3.21 -2.92 3.02; H3 -3.94 -2.15 2.73; H4 -3.58 -3.41 3.94; H5 -3.23 -3.72 2.25; C6 -1.80 -2.37 3.25; C7 -0.84 -3.56 3.33; H8 0.17 -3.22 3.54; H9 -1.16 -4.28 4.11; H10 -0.84 -4.13 2.37; C11 -1.78 -1.65 4.61; H12 -1.92 -2.38 5.42; H13 -0.81 -1.16 4.78; H14 -2.57 -0.90 4.69; N15 -1.36 -1.46 2.16; C16 2.07 -1.51 4.75; H17 1.99 -0.43 4.94; H18 1.09 -1.97 4.94; H19 2.78 -1.94 5.46; C20 2.55 -1.78 3.31; C21 2.75 -3.29 3.15; H22 3.46 -3.67 3.90; H23 3.24 -3.50 2.17; H24 1.83 -3.88 3.23; C25 3.92 -1.11 3.14; H26 3.85 -0.02 3.07; H27 4.44 -1.49 2.23; H28 4.59 -1.38 3.97; N29 1.60 -1.24 2.29; C30 -3.27 0.91 2.99; H31 -3.20 1.01 4.09; H32 -4.14 1.52 2.67; H33 -3.46 -0.13 2.72; N34 -2.04 1.39 2.34; C35 -1.85 2.77 2.83; H36 -1.95 2.82 3.93; H37 -0.86 3.16 2.54; H38 -2.65 3.45 2.43; C39 1.99 1.96 3.62; H40 1.82 3.06 3.66; H41 2.52 1.75 2.68; H42 2.64 1.69 4.47; N43 0.72 1.25 3.67; C44 0.05 1.51 4.93; H45 -0.02 2.60 5.12; H46 -0.96 1.09 4.95; H47 0.62 1.08 5.78; W(s) -1.29 -1.43 0.18; W(s) -2.06 1.25 0.17; W(s) 1.55 -1.30 0.30; W(s) 0.63 1.26 0.02"}, "run_times": ["a search for a fragment's poses with the learned potential PET-MAD (147 atoms): 3,615 s on 16 vCPUs (Intel Xeon).", "relaxations with a learned potential, and not DFT (147 atoms): 54 s on one shared H100.", "rev-vdW-DF2 relaxation of a slab, 3 runs (100 to 147 atoms): 89 to 928 s each on 16 vCPUs (AMD EPYC, Intel Xeon).", "rev-vdW-DF2 single point on a slab, with a search for lower electronic states, 3 runs (100 to 147 atoms): 66 to 1,211 s each on 16 vCPUs (AMD EPYC, Intel Xeon).", "r²SCAN+rVV10 single point on a slab, with a search for lower electronic states, 2 runs (100 to 147 atoms): 385 to 712 s each on 16 vCPUs (AMD EPYC, Intel Xeon).", "optB88-vdW single point on a slab, with a search for lower electronic states, 2 runs (100 to 147 atoms): 130 to 409 s each on 16 vCPUs (AMD EPYC, Intel Xeon).", "RPBE single point on a slab, with a search for lower electronic states, 2 runs (100 to 147 atoms): 154 to 159 s each on 16 vCPUs (AMD EPYC, Intel Xeon).", "rev-vdW-DF2 force constants of an adsorbate by finite differences in the DFT code, 8 runs (147 atoms): 1,190 to 2,965 s each on 16 vCPUs (AMD EPYC, Intel Xeon)."]}